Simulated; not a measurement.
{"formula": "K2LiBS3", "space_group": "C2", "property": "Bader charges", "method": {"name": "r²SCAN, with Bader's analysis of the density", "program": "our DFT code", "known_error": "In our tests on over 100 crystals, our DFT code's and VASP's mean charges of an element differed by 0.01 e in the median, and by about 0.3 e at most, in perchlorates, where our DFT code's match a calculation with all the electrons."}, "notes": ["Sites are numbered by element in the order of the structure's list, and are given only where an element's atoms differ by 0.05 e or more.", "A Bader charge is not an oxidation state: in a salt it's usually smaller, and in an alloy it also counts how the atoms share the space.", "Our own script averages the atoms' charges, and gives any maximum of the density on a bond between two like atoms of a non-metal or metalloid to those atoms.", "The remaining notes are on the crystal's structure and ground state.", "The gap in r²SCAN is typically 20 to 30% too narrow, by our tests."], "values": {"mean_charges_e": {"K": 0.83, "Li": 0.87, "B": 1.72, "S": -1.42}, "charges_of_unlike_sites_e": {"S1": -1.43, "S2": -1.38, "S3": -1.45}, "mean_basin_volumes_Å3": {"K": 22.7, "Li": 3.5, "B": 4.9, "S": 37.6}}, "structure": {"cell": {"a": 10.249, "b": 7.662, "c": 8.772, "beta": 104.84}, "sites": [["K", "2a", 0, 0, 0], ["K", "2b", 0, 0.2209, 0.5], ["K", "4c", 0.162, 0.715, 0.6818], ["Li", "4c", 0.1291, 0.4569, 0.979], ["B", "4c", 0.1589, 0.6897, 0.2255], ["S", "4c", 0.0742, 0.4793, 0.2373], ["S", "4c", 0.1443, 0.8757, 0.3474], ["S", "4c", 0.2427, 0.2051, 0.9225]], "relaxed_in": "r²SCAN", "starting_structure": "a calculated one from the Open Quantum Materials Database"}, "ground_state": {"method": "r²SCAN", "program": "our DFT code", "energy_above_hull_meV_per_atom": 0, "magnetic_order": "none"}, "run_times": {"this_property": ["Our DFT code, r²SCAN single point with Bader charges (14 atoms, 147 k-points): 12 s on 16 vCPUs (Intel Xeon)."]}}